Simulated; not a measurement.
{"material": "amorphous SiO₂/largely crystalline HfO₂ with an oxide layer of 75% Ba and 25% Nb", "family": "dipole layers between amorphous silica and largely crystalline hafnia", "design": {"dopant": "Nb", "codopant": "Ba", "share": 75}, "added_cations_1e14_per_cm2": {"Ba": 5.44, "Nb": 1.81}, "method": "Learned potentials made this structure. NEP89 quenched the two films, and PET-MAD relaxed them, and then, with every mass set to 25 u, melted the middle of the stack at 5000 K, held it at 3200 K for 4.5 ps, cooled it to 1400 K in 9 ps and then to 100 K, and relaxed it. r²SCAN at 500 eV (PAW, Γ point, dipole correction) then relaxed it for up to 12 steps, towards 0.12 eV/Å. Atoms tagged 0 stayed where the potentials put them, and those tagged 2 moved as one body. The undoped stacks' and crystalline oxides' values were calculated beforehand in the DFT code, with the same PAW files. A threshold shift is the vacuum step of a blank, which is the same stack with a layer of HfO₂, less this stack's.", "check_against_measurements": "This method missed its check: for six elements, differences between mean shifts were 0.32 V off, where 0.25 was allowed and predicting no change gives 0.44. That supports a large change's direction, and not its size. The other quantities are unchecked. No measured shift was compared for Ba. No measured shift was compared for Nb.", "limits": "There is no silicon channel, gate metal or fixed charge, and the layer was put at the interface by hand. The potentials have no explicit long-range electrostatics. PET-MAD's energies favour large dipoles more than r²SCAN's do, so it probably exaggerates differences between layers. The slab's free faces can set its gap. The melt's height is fixed by an assumed volume for each oxide, which the added thickness mostly repeats.", "note": "This is one small glass. Its step scatters from glass to glass by 0.6 to 1.2 V, depending on the layer, so only the mean of many is a prediction. A state's shares are as the DFT code divides it among the atoms, and another division would give other shares.", "zero_of_the_shifts": "The blank only adds HfO₂ to HfO₂, which should shift nothing, yet its vacuum step lies 0.26 ± 0.05 V from that of the stack with no layer, for an unknown cause. So the zero of these shifts is unsure by about that much, and those from the blank were mostly more negative than the measured ones.", "threshold_shift_of_all_cells_V": {"mean": -1.18, "standard_error": 0.075, "cells": 127, "mean_from_the_stack_with_no_layer": -0.92}, "r2SCAN": {"vacuum_step_hafnia_less_silica_eV": -0.429, "slab_gap_eV": 3.635, "highest_filled_state_shares": {"O": 0.94, "Si": 0.0, "Hf": 0.03, "Ba": 0.03, "Nb": 0.0}, "lowest_empty_state_shares": {"O": 0.45, "Si": 0.0, "Hf": 0.54, "Ba": 0.01, "Nb": 0.0}, "threshold_shift_V": -1.393, "largest_force_left_eV_per_angstrom": 0.094, "dopants": {"Ba": {"effective_coordination_number": 5.59, "oxygen_bond_angstrom": 2.741, "share_of_its_oxygens_on_Si": 0.52, "share_of_its_oxygens_on_Hf": 0.43}, "Nb": {"effective_coordination_number": 4.42, "oxygen_bond_angstrom": 1.913, "share_of_its_oxygens_on_Si": 0.2, "share_of_its_oxygens_on_Hf": 0.6}}, "Si_O_Si_bridges": 44, "oxygens_on_one_Si": 9, "O_O_bonds": 0}, "structure_from_the_learned_potentials": {"cell_angstrom": [10.5, 10.5, 30.0], "elements": "O O Si O O O O O O Si Si Si Si O O Si O Si O O O Si Si O O Si O O Si O O O O Si O Si Si O O Si O O O O O O O O Si O O O Si O O O O Si Si Si Si O Si Si O O O O O Si O O Hf O O Hf O Hf Hf O O O Hf Hf O O Hf O Hf O Hf O O O Hf O Hf O O O O O Hf O O O O O O O O O O O O O O O O Hf O O Hf Hf O O O Hf O O Hf Hf O O O Hf O O Hf Hf O Hf Hf Hf O O Ba Ba Ba O O Nb O Ba O O O O Ba O O Nb Ba", "tags": "1100100101001000111011101110101010011110011010010110010101100001001110102121212121212111222222121111122122221112111121111112112222112222122121221111111111111111111", "positions_angstrom": [[1.132, 4.348, 12.025], [4.307, 8.346, 10.048], [0.344, 5.976, 6.35], [9.718, 9.804, 5.538], [4.562, 1.731, 10.178], [4.152, 6.838, 8.036], [7.251, 0.693, 5.422], [9.556, 4.99, 10.557], [0.529, 8.757, 7.657], [6.983, 9.102, 11.136], [0.458, 9.596, 9.029], [3.5, 6.407, 6.609], [4.2, 3.06, 17.293], [6.832, 5.11, 6.9], [0.654, 3.058, 8.081], [5.507, 4.121, 6.768], [6.831, 10.228, 9.945], [9.594, 8.831, 11.437], [7.787, 5.818, 9.14], [6.113, 8.684, 8.042], [2.278, 2.717, 9.954], [5.392, 3.066, 9.787], [8.371, 6.264, 10.635], [4.323, 5.068, 6.153], [0.407, 9.398, 12.272], [1.836, 9.577, 11.478], [4.005, 6.61, 12.088], [5.189, 3.599, 8.276], [0.826, 2.13, 9.394], [5.562, 2.706, 5.896], [8.094, 0.073, 18.812], [8.28, 10.356, 7.626], [8.264, 9.504, 12.141], [6.818, 10.139, 8.309], [4.544, 0.043, 5.506], [3.181, 1.858, 11.086], [6.479, 4.209, 11.575], [5.671, 8.962, 12.119], [9.628, 9.43, 9.924], [5.759, 1.071, 6.059], [3.595, 9.379, 7.657], [6.526, 3.586, 13.071], [7.32, 5.552, 11.698], [9.48, 6.137, 7.279], [4.931, 4.276, 10.882], [8.721, 3.647, 7.63], [3.735, 7.748, 5.648], [1.588, 8.874, 10.006], [0.486, 8.895, 6.023], [10.295, 2.468, 10.584], [9.604, 7.227, 11.383], [1.92, 6.02, 6.827], [4.563, 8.34, 8.461], [9.187, 3.464, 12.744], [1.916, 9.595, 5.578], [6.916, 3.104, 10.392], [0.292, 7.362, 5.453], [4.326, 8.102, 11.688], [8.0, 3.381, 13.845], [8.717, 0.44, 6.154], [3.476, 9.358, 6.028], [0.119, 4.393, 5.871], [10.071, 3.192, 6.865], [10.18, 3.857, 11.52], [9.642, 1.796, 6.153], [0.574, 0.648, 8.653], [3.073, 8.994, 12.302], [2.162, 0.58, 11.073], [7.927, 1.96, 14.565], [8.234, 5.179, 7.767], [7.39, 7.717, 10.488], [5.866, 0.78, 7.656], [6.62, 5.857, 23.051], [3.316, 3.075, 20.509], [4.872, 6.97, 22.76], [3.125, 9.623, 18.103], [6.619, 4.484, 24.523], [4.473, 4.664, 20.204], [1.373, 3.193, 24.151], [6.99, 0.005, 16.334], [3.122, 4.484, 24.522], [7.723, 7.784, 17.701], [8.372, 8.443, 24.147], [0.845, 6.645, 16.873], [1.374, 9.698, 22.564], [9.737, 7.324, 15.766], [7.943, 3.064, 20.94], [4.263, 4.415, 18.197], [3.12, 5.857, 23.048], [3.121, 9.734, 24.523], [10.122, 0.61, 23.047], [10.121, 4.486, 24.524], [3.122, 2.043, 24.578], [6.622, 7.293, 24.576], [1.34, 1.788, 20.431], [1.373, 4.448, 22.567], [6.611, 9.462, 17.923], [10.366, 5.882, 20.949], [10.248, 8.415, 19.954], [1.953, 8.236, 17.396], [8.268, 4.6, 19.605], [8.37, 4.448, 22.568], [8.372, 3.193, 24.15], [6.966, 5.396, 17.373], [10.122, 2.045, 24.575], [3.121, 7.292, 24.573], [4.872, 1.722, 22.76], [10.122, 7.296, 24.575], [9.798, 5.291, 17.497], [4.384, 1.723, 18.273], [5.059, 9.916, 19.49], [8.37, 9.698, 22.563], [4.732, 9.114, 17.011], [2.717, 3.024, 16.529], [6.808, 1.106, 21.013], [1.353, 6.055, 18.869], [8.371, 6.972, 22.759], [6.242, 5.871, 20.945], [6.008, 3.254, 20.142], [4.826, 1.469, 20.253], [2.986, 8.509, 19.966], [9.92, 2.974, 20.611], [10.36, 4.636, 19.332], [6.621, 0.607, 23.05], [5.194, 6.917, 18.974], [3.069, 0.693, 20.997], [10.121, 9.736, 24.516], [1.373, 8.443, 24.147], [4.871, 9.695, 22.566], [1.373, 1.724, 22.76], [8.771, 9.633, 20.378], [1.332, 7.318, 20.405], [4.872, 4.446, 22.565], [6.622, 2.043, 24.576], [6.622, 9.734, 24.522], [4.872, 8.441, 24.149], [5.274, 2.97, 16.112], [8.371, 1.724, 22.759], [3.121, 0.607, 23.051], [7.203, 6.386, 19.149], [1.371, 6.973, 22.758], [4.901, 8.056, 20.582], [10.12, 5.858, 23.051], [4.872, 3.192, 24.149], [1.073, 3.016, 18.756], [2.116, 5.858, 15.717], [9.078, 10.12, 14.939], [4.558, 6.553, 16.463], [7.755, 2.65, 17.038], [6.89, 7.128, 15.12], [3.267, 6.161, 20.969], [1.466, 1.703, 17.207], [7.067, 8.335, 20.227], [3.0, 4.447, 13.736], [10.201, 0.522, 20.979], [2.558, 0.341, 16.477], [10.379, 1.552, 16.39], [8.232, 4.569, 14.977], [2.382, 5.618, 10.199], [1.606, 0.546, 18.828], [3.486, 2.234, 12.585], [8.126, 6.251, 16.026], [4.947, 0.663, 14.87]]}, "structure_after_r2SCAN": {"cell_angstrom": [10.5, 10.5, 30.0], "elements": "O O Si O O O O O O Si Si Si Si O O Si O Si O O O Si Si O O Si O O Si O O O O Si O Si Si O O Si O O O O O O O O Si O O O Si O O O O Si Si Si Si O Si Si O O O O O Si O O Hf O O Hf O Hf Hf O O O Hf Hf O O Hf O Hf O Hf O O O Hf O Hf O O O O O Hf O O O O O O O O O O O O O O O O Hf O O Hf Hf O O O Hf O O Hf Hf O O O Hf O O Hf Hf O Hf Hf Hf O O Ba Ba Ba O O Nb O Ba O O O O Ba O O Nb Ba", "tags": "1100100101001000111011101110101010011110011010010110010101100001001110102121212121212111222222121111122122221112111121111112112222112222122121221111111111111111111", "positions_angstrom": [[1.097, 4.318, 11.966], [4.3, 8.377, 10.038], [0.344, 5.976, 6.35], [9.718, 9.804, 5.538], [4.546, 1.684, 10.126], [4.152, 6.838, 8.036], [7.251, 0.693, 5.422], [9.534, 5.002, 10.5], [0.529, 8.757, 7.657], [6.973, 9.117, 11.126], [0.458, 9.596, 9.029], [3.5, 6.407, 6.609], [4.113, 3.137, 17.04], [6.832, 5.11, 6.9], [0.654, 3.058, 8.081], [5.507, 4.121, 6.768], [6.831, 10.247, 9.94], [9.578, 8.812, 11.429], [7.767, 5.849, 9.115], [6.113, 8.684, 8.042], [2.276, 2.683, 9.933], [5.365, 3.033, 9.767], [8.338, 6.269, 10.621], [4.323, 5.068, 6.153], [0.398, 9.359, 12.258], [1.824, 9.55, 11.474], [4.038, 6.61, 12.044], [5.189, 3.599, 8.276], [0.816, 2.123, 9.384], [5.562, 2.706, 5.896], [8.036, 0.116, 18.554], [8.28, 10.356, 7.626], [8.258, 9.515, 12.115], [6.818, 10.139, 8.309], [4.544, 0.043, 5.506], [3.173, 1.813, 11.046], [6.423, 4.218, 11.528], [5.658, 8.997, 12.104], [9.629, 9.404, 9.913], [5.759, 1.071, 6.059], [3.595, 9.379, 7.657], [6.445, 3.586, 13.008], [7.275, 5.549, 11.656], [9.48, 6.137, 7.279], [4.874, 4.247, 10.841], [8.721, 3.647, 7.63], [3.735, 7.748, 5.648], [1.592, 8.865, 9.993], [0.486, 8.895, 6.023], [10.263, 2.459, 10.544], [9.554, 7.212, 11.396], [1.92, 6.02, 6.827], [4.563, 8.34, 8.461], [9.109, 3.459, 12.638], [1.916, 9.595, 5.578], [6.883, 3.106, 10.362], [0.292, 7.362, 5.453], [4.332, 8.111, 11.67], [7.933, 3.376, 13.744], [8.717, 0.44, 6.154], [3.476, 9.358, 6.028], [0.119, 4.393, 5.871], [10.071, 3.192, 6.865], [10.14, 3.854, 11.461], [9.642, 1.796, 6.153], [0.574, 0.648, 8.653], [3.067, 8.978, 12.297], [2.125, 0.562, 11.084], [7.847, 1.952, 14.437], [8.234, 5.179, 7.767], [7.359, 7.729, 10.48], [5.866, 0.78, 7.656], [6.542, 5.886, 22.773], [3.247, 3.121, 20.259], [4.793, 6.999, 22.482], [3.037, 9.689, 17.829], [6.541, 4.513, 24.245], [4.407, 4.697, 19.943], [1.295, 3.222, 23.873], [6.902, 0.055, 16.139], [3.044, 4.513, 24.244], [7.646, 7.834, 17.429], [8.294, 8.472, 23.869], [0.755, 6.731, 16.625], [1.296, 9.727, 22.286], [9.648, 7.405, 15.517], [7.885, 3.098, 20.666], [4.16, 4.485, 17.946], [3.042, 5.886, 22.77], [3.043, 9.763, 24.245], [10.043, 0.639, 22.769], [10.043, 4.515, 24.246], [3.044, 2.072, 24.3], [6.544, 7.322, 24.298], [1.272, 1.831, 20.161], [1.295, 4.477, 22.289], [6.514, 9.5, 17.702], [10.295, 5.924, 20.682], [10.17, 8.446, 19.673], [1.846, 8.325, 17.129], [8.196, 4.65, 19.363], [8.292, 4.477, 22.29], [8.294, 3.222, 23.873], [6.876, 5.456, 17.137], [10.043, 2.074, 24.297], [3.042, 7.322, 24.296], [4.793, 1.75, 22.482], [10.043, 7.325, 24.297], [9.694, 5.396, 17.264], [4.28, 1.793, 18.004], [4.968, 9.985, 19.227], [8.292, 9.727, 22.285], [4.65, 9.156, 16.761], [2.637, 3.105, 16.265], [6.725, 1.139, 20.741], [1.276, 6.116, 18.602], [8.293, 7.001, 22.481], [6.161, 5.919, 20.674], [5.939, 3.293, 19.842], [4.748, 1.511, 19.991], [2.907, 8.553, 19.685], [9.842, 3.019, 20.338], [10.288, 4.697, 19.064], [6.543, 0.636, 22.772], [5.127, 6.984, 18.707], [2.991, 0.732, 20.721], [10.042, 9.765, 24.239], [1.294, 8.472, 23.869], [4.793, 9.724, 22.288], [1.295, 1.754, 22.482], [8.707, 9.67, 20.111], [1.265, 7.359, 20.143], [4.794, 4.475, 22.287], [6.544, 2.072, 24.298], [6.544, 9.763, 24.244], [4.794, 8.47, 23.871], [5.185, 3.086, 15.857], [8.293, 1.753, 22.481], [3.043, 0.636, 22.773], [7.131, 6.437, 18.892], [1.293, 7.002, 22.48], [4.807, 8.093, 20.321], [10.042, 5.887, 22.773], [4.794, 3.221, 23.871], [1.017, 3.079, 18.504], [2.026, 5.944, 15.486], [9.056, 10.138, 14.872], [4.492, 6.622, 16.202], [7.647, 2.685, 16.89], [6.819, 7.116, 14.839], [3.199, 6.211, 20.697], [1.394, 1.772, 16.951], [6.979, 8.397, 19.951], [2.947, 4.355, 13.731], [10.121, 0.564, 20.704], [2.475, 0.411, 16.204], [10.296, 1.653, 16.158], [8.188, 4.573, 14.838], [2.414, 5.594, 10.206], [1.529, 0.607, 18.56], [3.521, 2.174, 12.537], [8.057, 6.304, 15.8], [4.94, 0.742, 14.622]]}, "run_times": ["melt and quench of 2 cells with the learned potential PET-MAD, 64 runs (163 atoms): 2,901 to 10,385 s each on 4 vCPUs (AMD EPYC, Intel Xeon).", "r²SCAN relaxation, 127 runs (163 atoms): 127 to 1,508 s each on 16 vCPUs (AMD EPYC, Intel Xeon).", "HSE06 single point, 4 runs (163 atoms): 476 to 915 s each on 16 vCPUs (AMD EPYC, Intel Xeon)."]}